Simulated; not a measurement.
{"formula": "CaAu8Zn2", "space_group": "C2/m", "property": "optical response and colour of a metal", "method": {"name": "r²SCAN", "program": "dft", "known_error": "In our tests on 21 metals, its reflectance near 633 nm missed the measured one by 4 percentage points in the median, but by 19 to 28 in copper, TiN and AuAl₂, and in an earlier test by 38 in VN."}, "notes": ["The spectrum is that of independent particles, without local fields or spin–orbit coupling. The free electrons' damping isn't calculated, but taken as 0.1 eV. The transitions between bands are smeared by 0.1 eV, and their lifetimes, which would smooth peaks and dips, are left out.", "A reflectance is a flat surface's at normal incidence, and the colour is that of its mirror reflection in daylight. They and ε are means over polarisations. The film is free-standing and has that mean ε, and the sunlight is AM1.5G. The sphere is far smaller than the wavelength, and a value for a range is a mean over photon energy.", "r²SCAN puts the filled d bands of Au too high, so any transitions from them begin too low, in a true metal by some tenths of an eV.", "The lowest plasmon is taken as the first energy at which ε₁ rises through zero with an ε₂ under 2, or under 5 if that zero is sharp."], "values": {"unscreened_plasma_energy_of_free_electrons_eV": 5.36, "least_unscreened_plasma_energy_over_polarisations_eV": 4.61, "polarisation_of_plasmon_and_onset": "in the direction in which the crystal conducts best", "lowest_plasmon_eV": null, "interband_onset_eV": null, "reflectance_percent": {"450 nm": 65, "550 nm": 71, "633 nm": 73, "650 nm": 73}, "permittivity_at_633_nm": {"ε1": -16, "ε2": 19}, "interband_ε2": {"0.5 eV": 87, "0.75 eV": 78, "1 eV": 53, "1.25 eV": 35, "1.5 eV": 27, "2 eV": 18, "3 eV": 7.2, "5 eV": 4.9}, "plasmonic_quality_−ε1/ε2_at_633_nm": 0.87, "colour_CIELAB": {"L*": 87, "a*": -1, "b*": 5, "C*": 5}, "sunlight_absorbed_by_an_opaque_piece_percent": 28, "daylight_through_a_10_nm_film_percent": 25, "width_of_hyperbolic_range_eV": 0.0, "absorption_of_a_small_sphere_in_water_um2_per_um3": {"400 to 700 nm": 19, "700 to 1350 nm": 3.4}, "mean_interband_ε2_from_800_to_2500_nm": 55}, "structure": {"cell": {"a": 15.179, "b": 3.953, "c": 6.933, "beta": 110.38}, "sites": [["Ca", "2a", 0, 0, 0], ["Au", "4i", 0.1031, 0, 0.4644], ["Au", "4i", 0.1791, 0, 0.9246], ["Au", "4i", 0.341, 0, 0.7618], ["Au", "4i", 0.4568, 0, 0.2815], ["Zn", "4i", 0.2854, 0, 0.3316]], "relaxed_in": "r²SCAN", "starting_structure": "a calculated one from the Alexandria database"}, "ground_state": {"method": "r²SCAN", "program": "dft", "energy_above_hull_meV_per_atom": 39, "magnetic_order": "none"}, "notes_on_the_results": {"notes": ["The free electrons' plasma energy is 5.36 eV (6.2 along b, 5.2 at 26° from a and 4.6 at 46° from c). The plasmon is given for light polarised in the direction in which the crystal conducts best. That polarisation's ε₁ first rises through zero at 5.45 eV, but with an ε₂ of 4.3 that is too damped to count as a plasmon. With such a loss a zero counts only if its width is under a fifth of its energy, and this one's width is more than that energy. That polarisation has no plasmon up to 23 eV.", "For light polarised in the direction in which the crystal conducts best, the ε₂ of the transitions between bands is already over 1 at 0.3 eV, the lowest energy that is looked at, so no onset is given.", "At 633 nm, depending on the polarisation, the reflectance runs from 69 to 75%, a contrast of 6 points.", "The absorption of a small sphere of it in water has no strong, clear peak between 0.5 and 5 eV, but rises to 78 μm² per μm³ by 5 eV. The sphere's plasmon needs ε₁ near −3.5 and a small ε₂.", "From 5.45 eV to 6.58 eV, ε₁ is negative for one polarisation and positive for another, and that is the widest of several such stretches. But to count as hyperbolic it has to be larger in size than ε₂ in both, and no such range is 0.05 eV wide. Within that stretch it comes nearest at 6.08 eV, where ε is −0.23 + 4.8i at 31° from a and 0.26 + 4.5i along b."]}, "run_times": {"this_property": ["r²SCAN single point with independent-particle optics (11 atoms, 405 k-points, 157 bands, k·p interpolation between the k-points): 84 s on 16 vCPUs (AMD EPYC)."]}}